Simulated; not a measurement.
{"formula": "Cu3AsS4", "space_group": "Pmn2_1", "property": "piezoelectric response", "method": {"name": "r²SCAN, from the Berry phases and stresses of strained cells, the Born charges and the vibrations at Γ, at 0 K", "program": "dft", "known_error": "In our tests of r²SCAN on three crystals like wurtzite, d₃₃ was 2 to 20% from the measured one, and a soft crystal's coefficients, or those whose electrons' and atoms' parts largely cancel, can be much further off."}, "notes": ["The coefficients are the independent ones of one domain, in Voigt's notation, with x along a and y in the plane of a and b. e is for a held strain, and d for a free crystal. Both change sign in the inverted crystal.", "The remaining notes are on the crystal's structure and ground state.", "r²SCAN puts Cu's and Ag's filled d levels too high, so such a compound's gap is typically 0.6 to 1.1 eV too narrow, and can close."], "caution": "Some of these results are doubtful; see the notes after them.", "values": {"largest_longitudinal_e_C_per_m2": null, "largest_longitudinal_d_pC_per_N": null, "largest_shear_d_pC_per_N": null, "size_of_hydrostatic_d_pC_per_N": null, "largest_longitudinal_g_mV_m_per_N": null, "largest_thickness_coupling_k2_percent": null, "largest_shear_thickness_coupling_k2_percent": null, "largest_clamped_film_e31f_C_per_m2": null, "largest_harvesting_figure_GPa": null, "e_C_per_m2": null, "d_pC_per_N": null}, "structure": {"cell": {"a": 7.373, "b": 6.407, "c": 6.127}, "sites": [["Cu", "2a", 0, 0.1595, 0], ["Cu", "4b", 0.2494, 0.3285, 0.5047], ["As", "2a", 0, 0.83, 0.498], ["S", "2a", 0, 0.1575, 0.3719], ["S", "2a", 0, 0.8268, 0.8646], ["S", "4b", 0.2489, 0.6626, 0.3747]], "relaxed_in": "r²SCAN", "starting_structure": "a measured one from the Crystallography Open Database"}, "ground_state": {"method": "r²SCAN", "program": "dft", "energy_above_hull_meV_per_atom": 24, "magnetic_order": "none"}, "notes_on_the_results": {"notes": ["Those differ slightly, which adds to the error of any difference between the runs, and can by itself fail a check.", "The numbers that follow are only as calculated, and are too unsure to count as results. In r²SCAN the least direct gap is only 0.16 eV, under our limit of 0.3 eV, below which the response to a field may not be converged.", "Piezoelectric stress coefficients, with x along a and y in the plane of a and b: e₁₅ = 0.06, e₂₄ = 0.00, e₃₁ = −0.06, e₃₂ = −0.10 and e₃₃ = 0.15 C/m². Strain coefficients, for a free crystal, as calculated but too unsure to count: d₁₅ = 2.0, d₂₄ = 0.1, d₃₁ = −0.5, d₃₂ = −1.0 and d₃₃ = 1.3 pC/N.", "Elastic constants, with the atoms free and no field: C₁₁ = 130, C₁₂ = 61.7, C₁₃ = 45.0, C₂₂ = 131, C₂₃ = 47.2, C₃₃ = 169, C₄₄ = 31.2, C₅₅ = 31.5 and C₆₆ = 34.4 GPa.", "The longitudinal e is largest in size along c, at +0.15 C/m². Of that, −0.38 comes from the electrons with the atoms held, and +0.53 from the atoms' shifts, to which the vibration at 261 cm⁻¹ (77% S and 16% Cu, by kinetic energy) gives +0.33.", "A plate's most nearly longitudinal thickness vibration has a coupling k² of up to 0.1%, with the plate's normal along c. Along it, the static permittivity with the cell held is 15.1, and the stiffness against stretching is 169 GPa. A shear thickness vibration's k² is up to 0.1%, with the normal along (x, y, z) = (0.00, 0.62, 0.79). Its motion is along (x, y, z) = (0.00, 0.88, −0.48), with an e of 0.09 C/m² in size and a stiffness at zero field of 48.1 GPa. The static permittivity along that normal is 15.3.", "In a film that its substrate holds in the plane, the transverse coefficient e₃₁,f, which is the charge on its faces for a stretch in the plane, is up to 0.14 C/m² in size, with the film's normal along c. With that normal, e₃₁,f is −0.14 C/m² for a stretch along (x, y, z) = (0.00, 1.00, 0.00), against −0.10 for one across that. Of the −0.14, +0.35 comes from the electrons with the atoms held, and −0.49 from the atoms' shifts, to which the vibration at 261 cm⁻¹ (77% S and 16% Cu, by kinetic energy) gives −0.28. The harvesting figure e₃₁,f²/ε is up to 0.15 GPa, with the normal along c, where the film's relative permittivity is 15.1.", "In size, the largest longitudinal d is 1.3 pC/N, along c. The largest voltage coefficient g of a plate with electrodes on its faces, which is d over the free crystal's permittivity, both along its normal, is 9.8 mV m/N, along c. The largest shear coefficient of any cut is 2.0 pC/N in size, with the field along a, and the shear in a plane that contains the field. The hydrostatic coefficient, which is the polarisation that an equal pressure on all sides gives, is 0.2 pC/N in size. For a field along the polar axis, in whichever sense gives the larger result, the least of the three principal strain coefficients is −1.0 pC/N.", "The electrons' and the atoms' parts largely cancel, so e and the figures that follow from it are rough."]}, "run_times": {"this_property": ["r²SCAN DFPT Γ-point phonons, permittivity and Born charges with their ground state (16 atoms, 150 k-points, 1,694-point k-mesh for the density and further k-points of its own for the field's response): 20 s on one H100 GPU.", "r²SCAN single point with Berry-phase polarisation, 5 runs (16 atoms, 336 k-points): 19 to 37 s each on 16 vCPUs (AMD EPYC), summing to 2.5 min.", "r²SCAN single point with Berry-phase polarisation, 2 runs (16 atoms, 336 k-points): 2.3 to 2.4 min each on 16 vCPUs (AMD EPYC).", "Together these used 1.9 vCPU-hours and 20 s of an H100."]}}